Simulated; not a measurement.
{"formula": "Cu2CdSiTe2S2", "space_group": "Fmm2", "property": "Seebeck coefficient against doping and temperature", "of": {"carriers": "holes"}, "method": {"name": "Boltzmann equation at a constant relaxation time, on r²SCAN's bands with spin–orbit coupling", "program": "The DFT code and BoltzTraP2 26.3.1", "known_error": "In our tests on 18 doped crystals with gaps under 1 eV in r²SCAN, it missed 76 measured coefficients by 24 μV/K in the median, and nine in ten by under 100."}, "notes": ["BoltzTraP2 interpolated the bands from 281 k-points that symmetry leaves distinct, and misses further points near the edges by about 1 meV.", "Each mass is that of one parabolic band with as many holes and the same conductivity or Seebeck coefficient. Those are of the holes alone, and count the undoped crystal's own among them.", "The values without an axis are for grains of all orientations side by side.", "While one sign of carrier conducts, the coefficient depends on how the relaxation time changes with energy, and not on its length. The second set of values has scattering in proportion to the density of states, which in doped crystals missed measurements by more, nearly always falling short, and sometimes had the wrong sign.", "The highest power factor is sought among the dopings of 10¹⁷ to 10²¹ per cm³ that give the coefficient the carriers' own sign, and leave the Fermi level within 0.5 eV of the gap.", "Doping only moves the Fermi level in the static crystal's bands, which is crude at 10²¹ per cm³. Phonon drag and polarons are left out, and whether the crystal can be so doped or so heated isn't calculated.", "The remaining notes are on the crystal's structure and ground state.", "r²SCAN puts Cu's and Ag's filled d levels too high, so such a compound's gap is typically 0.6 to 1.1 eV too narrow, and can close."], "caution": "Some of these results are doubtful; see the notes after them.", "structure": {"cell": {"a": 8.194, "b": 8.265, "c": 11.006}, "sites": [["Cu", "8b", 0.25, 0.25, 0], ["Cd", "4a", 0, 0, 0.2079], ["Si", "4a", 0, 0, 0.7114], ["Te", "8c", 0, 0.231, 0.859], ["S", "8d", 0.2143, 0, 0.5947]], "relaxed_in": "r²SCAN", "starting_structure": "a calculated one from the Open Quantum Materials Database"}, "values": {"net_doping_per_cm3": [1e+18, 1e+19, 1e+20, 1e+21], "seebeck_coefficient_microvolt_per_K": {"300 K": [539, 346, 185, 73], "600 K": [631, 477, 286, 118], "900 K": [-77, 434, 335, 150]}, "seebeck_coefficient_with_scattering_by_density_of_states_microvolt_per_K": {"300 K": [423, 231, 79, 47], "600 K": [267, 361, 184, 75], "900 K": [-365, -39, 243, 102]}, "seebeck_coefficient_by_axis_microvolt_per_K": {"a": {"300 K": [544, 351, 190, 75], "600 K": [657, 480, 289, 117], "900 K": [113, 477, 333, 144]}, "b": {"300 K": [502, 309, 148, 53], "600 K": [487, 443, 259, 128], "900 K": [-347, 228, 347, 200]}, "c": {"300 K": [534, 342, 181, 61], "600 K": [493, 469, 281, 123], "900 K": [-358, 217, 347, 182]}}, "conductivity_over_relaxation_time_1e18_per_ohm_m_s": {"300 K": [0.044, 0.44, 4.0, 31], "600 K": [0.036, 0.35, 3.4, 28], "900 K": [0.19, 0.33, 2.9, 25]}, "conductivity_over_relaxation_time_by_axis_1e18_per_ohm_m_s": {"a": {"300 K": [0.11, 1.1, 10, 83], "600 K": [0.092, 0.9, 8.7, 75], "900 K": [0.33, 0.82, 7.5, 66]}, "b": {"300 K": [0.014, 0.13, 1.1, 5.0], "600 K": [0.0089, 0.079, 0.72, 4.9], "900 K": [0.12, 0.088, 0.61, 5.3]}, "c": {"300 K": [0.0088, 0.087, 0.79, 5.4], "600 K": [0.0075, 0.065, 0.63, 5.0], "900 K": [0.11, 0.08, 0.55, 4.9]}}, "undoped_seebeck_coefficient_microvolt_per_K": {"600 K": -258, "900 K": -189}, "undoped_seebeck_coefficient_with_scattering_by_density_of_states_microvolt_per_K": {"600 K": -524, "900 K": -363}, "undoped_seebeck_coefficient_by_axis_microvolt_per_K": {"a": {"600 K": -5, "900 K": -24}, "b": {"600 K": -534, "900 K": -380}, "c": {"600 K": -542, "900 K": -389}}, "undoped_conductivity_over_relaxation_time_1e18_per_ohm_m_s": {"600 K": 0.013, "900 K": 0.21}, "undoped_conductivity_over_relaxation_time_by_axis_1e18_per_ohm_m_s": {"a": {"600 K": 0.021, "900 K": 0.34}, "b": {"600 K": 0.0099, "900 K": 0.15}, "c": {"600 K": 0.0092, "900 K": 0.14}}, "undoped_carriers_of_each_sign_per_cm3": {"600 K": 1e+17, "900 K": 1.8e+18}, "fermi_level_below_the_valence_band_top_eV": {"300 K": [-0.09, -0.02, 0.05, 0.17], "600 K": [-0.25, -0.14, -0.01, 0.16], "900 K": [-0.39, -0.27, -0.09, 0.13]}, "conductivity_mass_in_electron_masses": {"300 K": [0.64, 0.64, 0.7, 0.91], "600 K": [0.81, 0.81, 0.84, 1.0], "900 K": [0.96, 0.96, 0.98, 1.1]}, "seebeck_mass_in_electron_masses": {"300 K": [1.4, 1.5, 1.8, 2.5], "600 K": [2.0, 2.0, 2.1, 2.2], "900 K": [2.1, 2.1, 2.1, 2.0]}, "highest_power_factor_over_relaxation_time_1e10_W_per_m_K2_s": {"300 K": 20, "600 K": 43, "900 K": 58}, "doping_at_that_power_factor_per_cm3": {"300 K": 5e+20, "600 K": 6e+20, "900 K": 7e+20}, "seebeck_coefficient_at_that_power_factor_microvolt_per_K": {"300 K": 104, "600 K": 158, "900 K": 174}, "gap_of_these_bands_eV": 0.63}, "ground_state": {"method": "r²SCAN", "program": "dft", "energy_above_hull_meV_per_atom": 77, "magnetic_order": "none"}, "notes_on_the_results": {"notes": ["The undoped crystal's own electrons and holes change the coefficient by 10 μV/K or more up to 10¹⁸ per cm³ at 600 K and up to 10¹⁹ at 900 K, and the second set's often at heavier doping and lower temperature too. Those values, of which some even have their sign reversed, hang on the gap, and on giving electrons and holes the same relaxation time. r²SCAN usually makes a gap too narrow. HSE06 gives these bands a gap of 1.14 eV.", "The bands have a gap of 0.63 eV, against a gap of 0.65 eV without spin–orbit coupling.", "Within 0.3 eV of their top, the valence bands have maxima at the zone-boundary point k = (1, 0, 0) (one valley), at Γ (one valley, 0.04 eV lower) and at Γ (one valley, 0.26 eV lower). Here k is in the reciprocal axes of the conventional cell. Valleys with a barrier of under 15 meV between them count as one.", "The undoped values hang on the gap, and the coefficient above all on the assumption that electrons and holes have the same relaxation time. At 300 K the gap is too wide for the sums to give them."]}, "run_times": {"this_property": ["r²SCAN+SOC single point with band energies, 4 runs (8 atoms, 5×5×5 k-mesh): from 7 s (bands at 4 k-points) to 60 s (bands at 129 k-points) on 16 vCPUs, summing to 2.0 min.", "BoltzTraP2, band interpolation and Boltzmann transport (8 atoms, 10 bands, 281 irreducible k-points): 11 s on 4 vCPUs (AMD EPYC).", "BoltzTraP2, band interpolation and search for valleys (8 atoms, 10 bands, 281 irreducible k-points): 9 s on 4 vCPUs (AMD EPYC).", "Together these used 33 vCPU-minutes."]}}